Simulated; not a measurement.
{"formula": "Y6As5Se", "space_group": "C2/m", "property": "Bader charges", "method": {"name": "r²SCAN, with Bader's analysis of the density", "program": "our DFT code", "known_error": "In our tests on over 100 crystals, our DFT code's and VASP's mean charges of an element differed by 0.01 e in the median, and by about 0.3 e at most, in perchlorates, where our DFT code's match a calculation with all the electrons."}, "notes": ["A Bader charge is not an oxidation state: in a salt it's usually smaller, and in an alloy it also counts how the atoms share the space.", "Our own script averages the atoms' charges, and gives any maximum of the density on a bond between two like atoms of a non-metal or metalloid to those atoms.", "Electrons between the atoms, as in an electride, count as an atom's unless the density has a maximum there."], "values": {"mean_charges_e": {"Y": 1.82, "As": -1.88, "Se": -1.49}, "mean_basin_volumes_Å3": {"Y": 15.6, "As": 33.7, "Se": 32.4}}, "structure": {"cell": {"a": 7.124, "b": 12.329, "c": 7.12, "beta": 109.53}, "sites": [["Y", "4i", 0.2451, 0, 0.7537], ["Y", "8j", 0.2458, 0.1697, 0.2465], ["As", "2a", 0, 0, 0], ["As", "4g", 0, 0.3351, 0], ["As", "4h", 0, 0.1669, 0.5], ["Se", "2d", 0, 0.5, 0.5]], "relaxed_in": "r²SCAN", "starting_structure": "a calculated one from the Alexandria database"}, "ground_state": {"method": "r²SCAN", "program": "our DFT code", "energy_above_hull_meV_per_atom": 0, "magnetic_order": "none"}, "run_times": {"this_property": ["Our DFT code, r²SCAN single point with Bader charges (12 atoms, 288 k-points): 18 s on 16 vCPUs (AMD EPYC)."]}}